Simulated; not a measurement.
{"formula": "Na3Sn2ClF6", "space_group": "R-3c", "property": "an insulator's gap by self-consistent GW, with excitons in the screening", "method": {"name": "QSGW with the vertex, starting from the crystal as relaxed in r²SCAN", "program": "VASP 6.6.1; our DFT code", "as_run": ["QSGW with the vertex, by VASP on top of our DFT code's G₀W₀, on the structure that r²SCAN relaxed in our DFT code, without spin–orbit coupling or phonons. Starting from HSE06, the levels and orbitals are iterated in both G and the screening, first plainly and then with the attraction between electrons and holes in the screening."], "by_quantity": ["band gap, least direct gap: QSGW with the vertex"], "in_general": "Quasiparticle self-consistent GW, with a vertex that adds the attraction between electrons and holes to its screening, and so removes most of plain QSGW's excess. A like method missed measured gaps by 0.3 eV on average over 101 crystals (Großmann and colleagues, 2025). Spin–orbit coupling and phonons, which both narrow gaps, are left out. Our DFT code calculates the first step and VASP the further cycles. Our own scripts extrapolate the first step in plane waves and k-points, add the cycles' change, corrected for their coarse mesh, and interpolate onto denser bands.", "caveats": ["The vertex's step is from 4 k-points, with 98 filled bands and 25 empty ones. The numerical error is about ±0.42 eV, its largest part from the vertex's bands and cycles."]}, "notes": ["QSGW with the vertex, by VASP on top of our DFT code's G₀W₀, on the structure that r²SCAN relaxed in our DFT code, without spin–orbit coupling or phonons. Starting from HSE06, the levels and orbitals are iterated in both G and the screening, first plainly and then with the attraction between electrons and holes in the screening.", "The attraction between electrons and holes makes the electrons screen more strongly, and that is what narrows the gap."], "values": {"band_gap_by_QSGW_with_the_vertex_in_eV": 6.49, "least_direct_gap_by_QSGW_with_the_vertex_in_eV": 6.74}, "structure": {"cell": {"a": 5.722, "c": 42.993}, "sites": [["Na", "6b", 0, 0, 0], ["Na", "12c", 0, 0, 0.1844], ["Sn", "12c", 0, 0, 0.1081], ["Cl", "6a", 0, 0, 0.25], ["F", "36f", 0.0434, 0.418, 0.3069]], "relaxed_in": "r²SCAN", "starting_structure": "a calculated one from the Materials Cloud three-dimensional crystals database, as copied in the data set Massive Atomic Diversity"}, "notes_on_the_results": {"notes": ["Band gap by QSGW with the vertex: 6.49 eV, indirect, from the zone-boundary point k = (0, 0.5, 1) to a point near k = (0.32, 0.33, 1.12). The least direct gap is 6.74 eV, at a point near k = (0.27, 0.37, 0.93). Here k is in the reciprocal axes of the conventional cell.", "Between the two edge states HSE06 gives a gap of 4.23 eV, one step of GW from it gives 5.98, QSGW gives 6.89 and QSGW with the vertex gives 6.49.", "Spin–orbit coupling changes r²SCAN's gap by under 0.02 eV, which isn't included."], "on_the_method": {"uncertainty_of_the_calculation": {"band gap": "0.42 eV"}}}, "run_times": {"this_calculation": ["Our DFT code, G₀W₀@HSE06 quasiparticle energies with their ground state (24 atoms, 4 k-points, 1,027 bands, 100 eV screening cutoff): 52 s on 4 vCPUs (AMD EPYC).", "Our DFT code, G₀W₀@HSE06 quasiparticle energies with their ground state (24 atoms, 16 k-points, 1,027 bands, 100 eV screening cutoff): 35 s on 16 vCPUs (AMD EPYC).", "Our DFT code, G₀W₀@HSE06 quasiparticle energies with their ground state (24 atoms, 25 k-points, 1,027 bands, 100 eV screening cutoff): 40 s on 60 vCPUs (AMD EPYC).", "Our DFT code, G₀W₀@r²SCAN quasiparticle energies with their ground state, 2 runs (24 atoms, 4 k-points): 18 s (1,027 bands, 100 eV screening cutoff) and 45 s (1,113 bands, 105 eV screening cutoff) on 4 vCPUs (AMD EPYC).", "Our DFT code, G₀W₀@r²SCAN quasiparticle energies with their ground state (24 atoms, 4 k-points, 2,076 bands, 165 eV screening cutoff): 38 s on 16 vCPUs (AMD EPYC).", "Our DFT code, G₀W₀@r²SCAN quasiparticle energies with their ground state (24 atoms, 4 k-points, 3,989 bands, 260 eV screening cutoff): 1.7 min on 60 vCPUs (AMD EPYC).", "Our DFT code, r²SCAN single point with band energies, 2 runs (24 atoms, 32 k-points): 9 s (bands at 6 k-points) and 9 s (bands at 3 k-points) on 4 vCPUs (AMD EPYC).", "Our DFT code, r²SCAN+SOC single point with band energies (24 atoms, 32 k-points, with a search for the band edges over many further k-points): 19 s on 16 vCPUs (AMD EPYC)."]}}